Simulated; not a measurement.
{"title": "The residual resistivity of amorphous Rh35Al65", "composition, at.%": {"Rh": 35.0, "Al": 65.0}, "series": ["The residual resistivity of amorphous Rh–Al"], "method": "The Kubo–Greenwood formula, summed by our own script on the levels and velocities of plane-wave PAW DFT in VASP 6.6.1, in r²SCAN, PBEsol and LDA, all on structures that PBEsol relaxed at 400 eV on 2×2×2 k-points. Each method has one self-consistent run on each cell, on 8 other inequivalent k-points, at 400 eV, with a Gaussian smearing of 0.1 eV and the PBE PAW datasets Al and Rh. The runs have no spin, and no moments were tried. A periodic cell conducts perfectly by itself, so each one's conductivity, as a mean over directions, was summed with an added scattering rate η of 0.1 to 0.5 eV (a Lorentzian's half width), and fitted to 1/(ρ + aη) + cη. The result is the cells' mean ρ, and the extrapolation is our own. The atoms are at rest, so it leaves out phonons, as well as grain boundaries, surfaces, spin–orbit coupling and localisation beyond the cell.", "structures found by": "Three glasses of 140 atoms in a cube were quenched on the learned potential PET-MAD-XS, which has no spin, with every mass set to 40 u. Each random packing was held at 3200 K for 4 ps, cooled to 960 K at a fixed volume, in 20 ps, and then further at zero pressure. The learned potential PET-MAD relaxed its atoms, and PBEsol then relaxed those and its volume. That is a far faster quench than any real one, and a deposited film may be less dense, differently ordered, partly crystalline or of several phases.", "our tests": "We haven't tested the size of the glass's cell, or the speed of its quench.", "lab check": "This method missed its lab check on glasses. r²SCAN (or PBEsol, for one with moments) was off by a factor of 1.5 on average, where our limit for passing is 1.35, against the measured resistivities of 14 amorphous alloys of transition metals with Si, Al or N. It was too low for 12 of them, and sevenfold too low for the richest in Si. It also put two of Ti with Si in the wrong order, among three pairs that differ only in composition. All were of two elements, only one had N, and none had Cu, Ru, Rh, Ir, B, C, O or two transition metals.", "results": {"r²SCAN": {"the residual resistivity, in µΩ·cm": 215, "the same from each cell alone, µΩ·cm": [168, 266, 213], "the same from η of 0.2 to 0.6 eV, µΩ·cm": 222, "states at the Fermi level, per eV and atom": 0.28}, "PBEsol": {"the residual resistivity, in µΩ·cm": 205, "the same from each cell alone, µΩ·cm": [161, 253, 202], "the same from η of 0.2 to 0.6 eV, µΩ·cm": 211, "states at the Fermi level, per eV and atom": 0.31}, "LDA": {"the residual resistivity, in µΩ·cm": 204, "the same from each cell alone, µΩ·cm": [160, 252, 199], "the same from η of 0.2 to 0.6 eV, µΩ·cm": 209, "states at the Fermi level, per eV and atom": 0.31}}, "the methods' range, as % of their mean": 5, "each element's rough share of the states at the Fermi level within the atoms' spheres, in r²SCAN, %": {"Rh": 82, "Al": 18}, "the relaxed cells, in PBEsol": {"density, g/cm³": 6.02, "shortest and typical distance from an atom of the first element to the nearest of the second, Å": {"Rh–Rh": [2.69, 2.92], "Rh–Al": [2.33, 2.45], "Al–Al": [2.5, 2.66]}}, "the first cell": {"vectors, Å": [[12.752, 0.0, 0.0], [0.0, 12.752, 0.0], [0.0, 0.0, 12.752]], "atoms, Å": [["Al", 10.94, 11.18, 3.07], ["Al", 11.35, 5.39, 6.77], ["Al", 0.89, 10.09, 2.78], ["Al", 8.5, 0.11, 2.72], ["Al", 8.53, 9.85, 2.69], ["Al", 0.41, 4.83, 11.88], ["Al", 4.76, 9.78, 0.47], ["Al", 8.42, 2.36, 4.5], ["Al", 10.1, 7.31, 2.37], ["Al", 7.28, 10.5, 12.26], ["Al", 9.97, 3.96, 10.1], ["Al", 7.33, 5.57, 7.38], ["Al", 1.08, 4.1, 1.65], ["Al", 11.01, 1.6, 9.71], ["Al", 4.87, 11.22, 10.24], ["Al", 6.01, 0.11, 8.22], ["Al", 0.38, 12.41, 6.82], ["Al", 5.7, 1.25, 10.75], ["Al", 8.43, 0.12, 5.94], ["Al", 5.93, 1.34, 5.22], ["Al", 1.61, 1.9, 8.14], ["Al", 6.46, 10.82, 6.66], ["Al", 4.21, 7.74, 4.63], ["Al", 6.32, 9.08, 3.79], ["Al", 10.5, 8.0, 6.37], ["Al", 7.02, 2.58, 2.05], ["Al", 0.99, 11.89, 11.52], ["Al", 7.39, 3.39, 9.14], ["Al", 8.24, 7.83, 11.16], ["Al", 9.36, 12.72, 11.56], ["Al", 1.03, 3.72, 6.19], ["Al", 10.7, 11.41, 5.8], ["Al", 4.68, 5.28, 3.63], ["Al", 6.28, 6.54, 12.27], ["Al", 0.52, 7.83, 6.36], ["Al", 11.42, 10.69, 12.21], ["Al", 4.13, 10.63, 2.89], ["Al", 3.63, 5.15, 11.51], ["Al", 9.75, 9.13, 8.73], ["Al", 2.5, 1.81, 3.0], ["Al", 2.19, 11.48, 4.71], ["Al", 0.85, 9.21, 12.68], ["Al", 4.49, 7.01, 1.42], ["Al", 2.25, 6.64, 2.93], ["Al", 8.54, 4.1, 0.21], ["Al", 6.33, 7.07, 9.38], ["Al", 12.4, 6.89, 0.72], ["Al", 8.56, 9.82, 5.63], ["Al", 5.44, 8.45, 6.9], ["Al", 12.06, 5.48, 9.62], ["Al", 10.65, 3.64, 4.26], ["Al", 2.58, 11.54, 0.91], ["Al", 6.15, 3.88, 11.6], ["Al", 8.58, 4.88, 2.96], ["Al", 3.67, 2.8, 5.44], ["Al", 7.08, 9.8, 9.28], ["Al", 2.19, 11.18, 9.22], ["Al", 4.75, 5.74, 6.99], ["Al", 8.52, 0.9, 8.8], ["Al", 0.76, 1.47, 0.79], ["Al", 7.15, 0.48, 0.19], ["Al", 12.48, 7.89, 3.68], ["Al", 0.08, 5.1, 3.94], ["Al", 8.57, 7.21, 4.89], ["Al", 3.51, 0.14, 6.69], ["Al", 10.83, 11.66, 9.45], ["Al", 10.71, 2.74, 12.44], ["Al", 3.57, 2.99, 10.01], ["Al", 0.14, 0.09, 3.7], ["Al", 5.02, 0.45, 2.03], ["Al", 3.23, 7.78, 11.78], ["Al", 12.34, 10.01, 7.81], ["Al", 6.29, 11.75, 4.19], ["Al", 3.22, 1.02, 11.88], ["Al", 9.43, 8.84, 0.38], ["Al", 3.76, 4.06, 1.41], ["Al", 9.76, 3.05, 7.17], ["Al", 2.35, 5.92, 5.63], ["Al", 3.95, 8.81, 9.34], ["Al", 3.11, 6.0, 9.07], ["Al", 6.87, 6.76, 2.67], ["Al", 11.99, 1.88, 5.84], ["Al", 11.0, 4.65, 1.64], ["Al", 1.29, 7.97, 9.2], ["Al", 5.12, 2.64, 7.83], ["Al", 0.73, 2.05, 10.78], ["Al", 2.28, 9.94, 6.73], ["Al", 6.35, 3.98, 5.17], ["Al", 9.4, 6.46, 8.84], ["Al", 11.01, 0.77, 1.64], ["Al", 11.23, 7.98, 10.96], ["Rh", 3.11, 3.98, 7.54], ["Rh", 11.68, 7.62, 8.43], ["Rh", 2.88, 10.17, 11.46], ["Rh", 0.93, 5.78, 7.68], ["Rh", 9.5, 2.64, 2.18], ["Rh", 11.97, 3.33, 8.13], ["Rh", 5.67, 8.73, 11.13], ["Rh", 0.32, 0.04, 9.29], ["Rh", 8.51, 6.45, 0.73], ["Rh", 11.71, 0.58, 11.88], ["Rh", 10.63, 0.61, 7.43], ["Rh", 4.0, 0.25, 4.22], ["Rh", 1.6, 1.31, 5.41], ["Rh", 7.42, 2.3, 6.92], ["Rh", 4.5, 10.17, 5.2], ["Rh", 7.27, 12.15, 10.34], ["Rh", 8.01, 5.35, 10.66], ["Rh", 6.76, 8.62, 1.17], ["Rh", 8.7, 4.62, 5.56], ["Rh", 3.72, 0.65, 9.19], ["Rh", 10.77, 5.51, 11.97], ["Rh", 7.85, 8.11, 7.39], ["Rh", 10.34, 9.08, 4.19], ["Rh", 4.88, 12.14, 12.49], ["Rh", 0.08, 9.89, 10.22], ["Rh", 6.32, 6.53, 5.19], ["Rh", 2.12, 6.15, 0.53], ["Rh", 2.33, 4.2, 3.85], ["Rh", 9.38, 10.11, 10.93], ["Rh", 5.35, 4.79, 9.38], ["Rh", 6.14, 4.79, 1.37], ["Rh", 9.55, 11.37, 0.91], ["Rh", 10.77, 6.17, 4.44], ["Rh", 12.64, 2.54, 3.19], ["Rh", 2.27, 3.22, 12.38], ["Rh", 4.93, 2.82, 3.29], ["Rh", 2.01, 8.58, 4.46], ["Rh", 0.09, 11.81, 1.26], ["Rh", 10.4, 0.76, 4.26], ["Rh", 2.76, 8.87, 1.53], ["Rh", 8.71, 11.18, 7.81], ["Rh", 8.23, 2.24, 11.18], ["Rh", 0.08, 10.29, 5.43], ["Rh", 3.06, 7.7, 7.21], ["Rh", 4.3, 10.84, 7.87], ["Rh", 5.2, 2.22, 0.3], ["Rh", 6.7, 11.34, 1.84], ["Rh", 11.61, 9.16, 1.55], ["Rh", 1.44, 4.15, 9.77]]}, "run_times": ["melting and quenching, on the learned potential PET-MAD-XS, 3 runs (140 atoms): 575 to 1,121 s each on 4 vCPUs (AMD EPYC, Intel Xeon).", "relaxations with the learned potential PET-MAD, and not DFT, 3 runs (140 atoms): 23 to 48 s each on 4 vCPUs (AMD EPYC, Intel Xeon).", "PBEsol relaxation, in VASP, 3 runs (140 atoms): 472 to 1,200 s each on 32 vCPUs (AMD EPYC, Intel Xeon).", "r²SCAN single point with optical matrix elements, in VASP, 3 runs (140 atoms): 466 to 862 s each on 32 vCPUs (AMD EPYC, Intel Xeon).", "PBEsol single point with optical matrix elements, in VASP, 3 runs (140 atoms): 294 to 459 s each on 32 vCPUs (AMD EPYC, Intel Xeon).", "LDA single point with optical matrix elements, in VASP, 3 runs (140 atoms): 432 to 479 s each on 32 vCPUs (AMD EPYC, Intel Xeon)."]}